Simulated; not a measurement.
{"formula": "CuUSn2S5", "space_group": "Cmc2_1", "property": "band gap", "method": {"name": "HSE06, without phonons or spin–orbit coupling", "program": "dft", "known_error": "We have no test on such magnets, and in our tests on four magnetic dioxides of actinides HSE06 missed the measured gap by 0.3 eV on average."}, "notes": ["Whether the gap is direct is judged in the zone of the magnetic cell, which is twice as large as the crystal's primitive cell and folds its bands.", "HSE06 with spin–orbit coupling isn't set up here for magnets.", "Spin–orbit coupling, which is left out, splits a partly filled f shell, and may change this gap markedly.", "The remaining notes are on the crystal's structure and ground state.", "A partly filled 5f shell has several states in r²SCAN, and a calculation can end in one that is up to 0.1 eV per atom above the lowest, with another gap and another ranking of the magnetic orders.", "The ground state's moments on uranium are the spins alone, without the orbital moments that spin–orbit coupling brings. The real moments on uranium, and their order, may be quite different, or they may vanish.", "r²SCAN puts the filled 5f levels of uranium too high and the empty ones too low, so the real gap may be much wider than r²SCAN's.", "r²SCAN+rVV10 can choose the wrong magnetic order, or give one to a crystal that really has none."], "caution": "The crystal's structure or ground state is in some doubt; see the notes after the results.", "structure": {"cell": {"a": 3.956, "b": 17.716, "c": 12.004}, "sites": [["Cu", "4a", 0, 0.071, 0], ["U", "4a", 0, 0.295, 0.4261], ["Sn", "4a", 0, 0.3784, 0.797], ["Sn", "4a", 0, 0.4138, 0.169], ["S", "4a", 0, 0.0088, 0.1667], ["S", "4a", 0, 0.1456, 0.4429], ["S", "4a", 0, 0.1934, 0.0671], ["S", "4a", 0, 0.2241, 0.781], ["S", "4a", 0, 0.4417, 0.4005]], "relaxed_in": "r²SCAN+rVV10", "starting_structure": "a calculated one from the Alexandria database"}, "values": {"band_gap_eV": 0.69, "gap_type": "indirect", "least_direct_gap_eV": 0.82, "band_gap_with_spin_orbit_eV": null}, "ground_state": {"method": "r²SCAN+rVV10", "program": "dft", "energy_above_hull_meV_per_atom": 64, "band_gap_eV": 0.08, "band_gap_with_spin_orbit_eV": 0.0, "magnetic_order": "antiferromagnetic"}, "notes_on_the_results": {"notes": ["The remaining notes are on the crystal's structure and ground state.", "The crystal's relaxation moved far from the starting structure."]}, "run_times": {"this_property": ["HSE06 single point with band energies, 3 runs (36 atoms, 12 k-points, spin-polarised): from 34 min (bands at 5 k-points) to 44 min (bands at 6 k-points) on 32 vCPUs (Intel Xeon), summing to 1.9 h.", "PBEsol+U single point, 2 runs (36 atoms, 4 k-points, spin-polarised): 3.2 to 24 min each on 4 vCPUs (Intel Xeon).", "PBEsol+U search for the lowest filling of the orbitals (36 atoms, 4 k-points, spin-polarised, light settings): 11 min on 16 vCPUs (Intel Xeon).", "Together these used 64 vCPU-hours."]}}